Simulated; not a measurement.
{"formula": "Sr2MgPt4Si3", "space_group": "P-4m2", "property": "Bader charges", "method": {"name": "r²SCAN, with Bader's analysis of the density", "program": "our DFT code", "known_error": "In our tests on over 100 crystals, our DFT code's and VASP's mean charges of an element differed by 0.01 e in the median, and by about 0.3 e at most, in perchlorates, where our DFT code's match a calculation with all the electrons."}, "notes": ["Sites are numbered by element in the order of the structure's list, and are given only where an element's atoms differ by 0.05 e or more.", "A Bader charge is not an oxidation state: in a salt it's usually smaller, and in an alloy it also counts how the atoms share the space.", "Our own script averages the atoms' charges, and gives any maximum of the density on a bond between two like atoms of a non-metal or metalloid to those atoms.", "Electrons between the atoms, as in an electride, count as an atom's unless the density has a maximum there.", "The values leave out spin–orbit coupling."], "values": {"mean_charges_e": {"Sr": 1.41, "Mg": 1.56, "Pt": -1.56, "Si": 0.63}, "charges_of_unlike_sites_e": {"Pt1": -1.2, "Pt2": -1.23, "Pt3": -1.92, "Si1": 0.18, "Si2": 0.85}, "mean_basin_volumes_Å3": {"Sr": 17.1, "Mg": 5.9, "Pt": 26.5, "Si": 14.4}}, "structure": {"cell": {"a": 4.329, "c": 10.092}, "sites": [["Sr", "2g", 0, 0.5, 0.2525], ["Mg", "1a", 0, 0, 0], ["Pt", "1c", 0.5, 0.5, 0.5], ["Pt", "1d", 0, 0, 0.5], ["Pt", "2g", 0, 0.5, 0.8614], ["Si", "1b", 0.5, 0.5, 0], ["Si", "2g", 0, 0.5, 0.6216]], "relaxed_in": "r²SCAN", "starting_structure": "a calculated one from the Alexandria database"}, "ground_state": {"method": "r²SCAN", "program": "our DFT code", "energy_above_hull_meV_per_atom": 52, "magnetic_order": "none"}, "run_times": {"this_property": ["Our DFT code, r²SCAN single point with Bader charges (10 atoms, 486 k-points): 54 s on 4 vCPUs (AMD EPYC)."]}}